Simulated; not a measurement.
{"formula": "Ca4NiO6", "space_group": "R-3c", "property": "point defect", "of": {"defect": "interstitial Ni"}, "method": {"name": "r²SCAN supercell at one k-point, searched from several starting structures in PBEsol, relaxed in VASP, given its energies by single points in our DFT code, corrected for its size, and set against HSE06's band edges", "program": "VASP 6.6.1 for the supercells' structures, with our DFT code for their energies, our DFT code for the band edges and the permittivity, and pydefect 0.10.1 for the correction", "known_error": "This sort of defect wasn't checked systematically, but donors' levels deeper than 0.1 eV were 0.4 eV from measured ones on average, and anion vacancies' 0.6 eV; formation energies were 0.5 eV off for Schottky and Frenkel pairs, nearly all in halides, and a like calculation of neutral oxygen vacancies was 0.8 eV off. All those tests but the oxygen vacancies' had VASP's energies for the supercells, and not our DFT code's. The cells weren't relaxed again in our DFT code, which would usually change the energies only slightly. A capture's relaxation and emission peak are more sensitive to that."}, "notes": ["Charges from +5 to 0 were calculated, in a supercell of 88 atoms whose images lie 11.1 Å apart. There, at one mean-value k-point, away from Γ, VASP relaxed 26 defect structures with PBEsol, and then, with r²SCAN, the best at each charge that the defect held. A relaxation stops, often at its first step in the second functional, once it is predicted to gain under 4 meV more in the first or 8 meV in the second, and that gain is counted. One that runs out of steps may have up to 50 meV left. The size correction (after Kumagai and Oba) uses a static permittivity of 15.2 to 16.2 by axis.", "The remaining notes are on the crystal's structure and ground state.", "The gap in r²SCAN is typically 20 to 30% too narrow, by our tests."], "caution": "Some of these results are doubtful; see the notes after them.", "values": {"host_band_gap_eV": 3.04, "stable_charges": [3, 2, 1, 0], "further_charges_may_be_stable": true, "transition_levels": [{"charges": "+3/+2", "above_valence_band_eV": 0.41, "below_conduction_band_eV": 2.63}, {"charges": "+2/+1", "above_valence_band_eV": 1.61, "below_conduction_band_eV": 1.43}, {"charges": "+1/0", "above_valence_band_eV": 2.55, "below_conduction_band_eV": 0.49}], "formation_energy_with_fermi_level_at_valence_band_top_eV": {"+3": 0.28, "+2": 0.69, "+1": 2.3, "0": 4.84}, "formation_energy_with_fermi_level_in_mid_gap_eV": 3.73, "growth_for_these_energies": {"chemical_potentials_from_elements_at_0_K_eV": {"Ni": -1.78}, "in_equilibrium_with": ["solid CaO from the Materials Project", "solid Ca₃Ni₂O₆ (structure by analogy)"]}, "unpaired_electrons": {"+3": 1, "+2": 0, "+1": 1, "0": 2}, "capture_of_a_carrier": {"charge_before": 1, "captures": "hole", "zero_phonon_line_eV": 1.61, "relaxation_energy_eV": 0.63, "mean_phonon_energy_meV": 54, "huang_rhys_factor": null, "classical_barrier_to_nonradiative_capture_eV": 0.38, "emission_peak_if_radiative_eV": 0.98, "emission_width_at_300_K_eV": 0.49}}, "structure": {"cell": {"a": 9.093, "c": 11.075}, "sites": [["Ca", "6a", 0, 0, 0.25], ["Ca", "18e", 0.3714, 0, 0.25], ["Ni", "6b", 0, 0, 0], ["O", "36f", 0.0296, 0.1846, 0.4006]], "relaxed_in": "r²SCAN", "starting_structure": "a guess, made by putting other elements into another crystal's structure, and relaxing or resizing it with learned potentials"}, "ground_state": {"method": "r²SCAN", "program": "our DFT code", "energy_above_hull_meV_per_atom": 0, "magnetic_order": "none"}, "notes_on_the_results": {"notes": ["Aligned by the mean electrostatic potential, HSE06's valence-band top lies 0.81 eV below r²SCAN's, and its conduction-band bottom 0.51 eV above r²SCAN's, whose gap is 1.72 eV with the supercell's settings. Unless it is said below, a deep level stays put while those edges move, so its depth changes by that edge's shift.", "The formation energies and levels are from single points in our DFT code with r²SCAN, at the same k-point, on the structures that VASP relaxed: the perfect cell's and the defect's at charges of +3, +2, +1 and 0. The elements' energies are our DFT code's too, as the chemical potentials are. The structures, the spins, the orbitals that decide which states count and the relaxation that follows a capture are VASP's. So are r²SCAN's own gap and band edges above, and the energy by which the perfect crystal traps a carrier, which therefore compares only roughly with the energies here. Any other structure's energy is VASP's, plus the two codes' difference at the nearest of those charges.", "At a charge of +3, with one unpaired electron and 42% of the atoms' spin on one Ni, it has 4 O at 1.83 to 1.94 Å, and one Ca atom has moved 1.0 Å away from it. At a charge of +2, it has 4 O at 1.85 to 1.96 Å, and one Ca atom has moved 1.0 Å away from it. At a charge of +1, with one unpaired electron and 65% of the atoms' spin on one Ni, it has 4 O at 1.82 to 2.01 Å, and one Ca atom has moved 1.0 Å away from it. At a charge of 0, with two unpaired electrons and 65% of the atoms' spin on two Ni, it has 3 O at 1.83 to 1.99 Å.", "By these energies the crystal can't form from O₂ at 1000 K and 1 bar (−1.10 eV for O), so the growth that needs the least of that gas is taken, whether or not it is the best. From its element at 0 K, whatever else that would form, it costs 1.78 eV less.", "At a charge of +1 the defect can capture a hole from the valence-band top, which frees 1.61 eV. The atoms then move, and give 0.63 eV to phonons, so the emission peaks at 0.98 eV. Of that relaxation, 0.24 eV is the correction for the cell's size, mostly for the ions' polarisation beyond it. The motion and its forces are only those within the cell. By the forces that set off that motion, the phonons' mean energy is 54 meV, and so the Huang–Rhys factor is 12. That makes the band 0.43 eV wide at half its height in the cold, and 0.49 eV at 300 K. The two states' parabolas cross 0.38 eV up, which is the classical barrier to capture without light. Any error in HSE06's gap passes into these energies. Stiff modes rule the phonons' mean energy, and far softer ones may rule the atoms' motion, so that Huang–Rhys factor can't be trusted. This isn't the light of a transition within Ni's own d or f shells, which wasn't calculated. The hole is taken from its band's edge, though by this method it first traps itself in this crystal, by perhaps 0.27 eV, which would lower the zero-phonon line by as much. In our tests in GaN, this method's emission peaks were 0.15 to 0.9 eV too low.", "Where Ni has a partly filled d or f shell, its levels are less sure, since r²SCAN misplaces such a shell. No run was made at a negative charge, since the search stops where PBEsol shows no level of the defect's own for more electrons, so such a state isn't ruled out.", "The level (+3/+2) lies inside r²SCAN's own valence band, and would leave the gap if it moved with that edge to HSE06's. By this method, the last hole at a charge of +3 is bound hardly more deeply, if at all, than one that traps itself in the perfect crystal, which gains perhaps 0.27 eV with its self-interaction avoided. So it may belong or pass to the host, and that charge may not be stable. Only its likeliest places were calculated, so a lower one may have been missed. Only the nearest neighbours are listed, so longer bonds may be left out. The host's Ni may turn high-spin beside a defect, which wasn't sought, so lower states may have been missed. In such a compound of Ni, HSE06's gap may be too wide as well as too narrow, and the levels' depths err with it. The edges' error also passes into the formation energies of charged states, and of those with a shallow or localised carrier."]}, "run_times": {"this_property": ["Our DFT code, r²SCAN single point (22 atoms, 32 k-points): 10 s on 4 vCPUs (Intel Xeon).", "Our DFT code, HSE06 single point (22 atoms, 32 k-points): 48 s on 16 vCPUs (Intel Xeon).", "Our DFT code, r²SCAN single point with band energies (22 atoms, 108 k-points, bands at 4 k-points): 24 s on 4 vCPUs (Intel Xeon).", "Our DFT code, r²SCAN DFPT Γ-point phonons, permittivity and Born charges with their ground state (22 atoms, 54 k-points, further k-points of its own for the field's response): 97 s on 16 vCPUs (Intel Xeon).", "pydefect, finite-size charge corrections, 30 runs: 1 to 4 s each on 4 vCPUs, summing to 73 s.", "Our DFT code, r²SCAN single point, 5 runs (1 k-point): from 72 s (88 atoms) to 4.3 min (89 atoms, spin-polarised, charged cell) on 4 vCPUs (Intel Xeon), summing to 14 min.", "Its runs, timed or not, include those on the perfect crystal, and any on an element, but not those behind its hull of competing phases."]}}